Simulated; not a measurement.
{"formula": "CrSn2F6", "space_group": "P-1", "property": "Mössbauer parameters", "of": {"nucleus": "119Sn"}, "method": {"name": "r²SCAN+rVV10", "program": "dft", "known_error": "In our tests its isomer shifts missed 27 measured ones by 0.12 mm/s on average, and its splittings were typically a quarter off, and too large for tin(II)."}, "notes": ["The parameters are for atoms at rest. Velocities are for the γ ray of 23.87 keV. They are calculated without the U, on the structure and in the magnetic order that r²SCAN+U+rVV10 gave. The splitting has the sign of eQVzz, for the excited level's tabulated quadrupole moment Q of −132 mb (Stone, IAEA, INDC(NDS)-0833, 2021).", "The hyperfine field rests on the calculated magnetic order, leaves out its orbital and dipolar parts, and isn't given as a value. At Sb in Pd₂MnSb it was 15% too large (Phys. Rev. C 13, OSTI 7362589).", "The isomer shift is against CaSnO₃ or SnO₂, from the density at the nucleus by a straight line that is fitted to the measured shifts of 27 sites. How well it ranks similar crystals hasn't been tested.", "Spin–orbit coupling is left out, which can move the gradients at and beside Sn. In our tests it moved some heavy elements' by next to nothing, and Bi's in Bi₂Se₃ by over half.", "The gradients are those of the magnetic state, whose order, uneven filling of the orbitals or slight distortion can give a site a gradient or an asymmetry that the structure's symmetry forbids.", "The remaining notes are on the crystal's structure and ground state.", "In our tests on five chlorides and bromides, the gap in r²SCAN with a U was up to 1.5 eV too narrow. We have tested no fluoride, whose gap may be several eV too narrow.", "r²SCAN+U+rVV10 can choose the wrong magnetic order, or give one to a crystal that really has none."], "caution": "The crystal's structure or ground state is in some doubt; see the notes after the results.", "structure": {"cell": {"a": 4.71, "b": 5.232, "c": 6.031, "alpha": 70.01, "beta": 84.27, "gamma": 91.94}, "sites": [["Cr", "1a", 0, 0, 0], ["Sn", "2i", 0.334, 0.3601, 0.3089], ["F", "2i", -0.0705, 0.3056, 0.7147], ["F", "2i", -0.0539, 0.2236, 0.2103], ["F", "2i", 0.5567, 0.721, 0.0278]], "relaxed_in": "r²SCAN+U+rVV10 (U = 1 eV on Cr)", "starting_structure": "a calculated one from the Alexandria database"}, "values": {"sites": {"Sn": {"isomer_shift_mm_per_s": 3.4, "quadrupole_splitting_mm_per_s": 1.38, "Vzz_1e21_V_per_m2": -16.6, "asymmetry": 0.09, "Vzz_axis": "at 52° to its shortest bond (to F)", "contact_hyperfine_field_T": null}}}, "ground_state": {"method": "r²SCAN+U+rVV10", "program": "dft", "energy_above_hull_meV_per_atom": 73, "magnetic_order": "antiferromagnetic", "kind_of_order_is_decided_in_this_method": false}, "notes_on_the_results": {"notes": ["At Sn the calculation gives a contact hyperfine field of size 0.8 T.", "By Löwdin's projections, Sn's valence shell holds 1.73 s and 1.17 p electrons, of which the p orbital along the axis of Vzz holds 0.53 electrons, and the two across it 0.32 each on average. These counts move charge from anions to cations, so they compare only between sites with like neighbours, and to about 0.03 electron. In our tests such counts followed large changes of a gradient, but not always those of about 10%. In a few test crystals an s electron was worth about +3.6 mm/s of shift, and a p electron −0.4.", "The remaining notes are on the crystal's structure and ground state.", "The crystal's relaxation moved far from the starting structure.", "The magnetic order is undecided, since the lowest states are too close to rank with confidence.", "The gap depends on the order: in r²SCAN+U+rVV10 and on the same k-points, another state, with a net moment of 4.0 μB per formula unit, has a gap that is 0.10 eV narrower.", "The electrons with a U may settle in several states, and this is the lowest that a search found in this cell."]}, "run_times": {"this_property": ["r²SCAN+rVV10 single point, 3 runs (18 atoms, spin-polarised): from 20 s (40 k-points) to 46 s (144 k-points) on 16 vCPUs (AMD EPYC), summing to 1.7 min.", "r²SCAN+rVV10 single point with electric field gradients (18 atoms, 144 k-points, spin-polarised): 36 s on 16 vCPUs (AMD EPYC).", "Together these used 37 vCPU-minutes."]}}